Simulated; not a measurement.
{"formula": "NaAgZr2F11", "space_group": "P-1", "property": "lattice thermal conductivity", "of": {"temperature_K": 300}, "method": {"name": "the phonons' Boltzmann equation with three-phonon, four-phonon and isotope scattering but none by spins, and wave-like tunnelling between branches, on forces from r²SCAN", "program": "The DFT code, phono3py 4.13 and FourPhonon 1.3, with our own scripts for the force constants", "known_error": "In our tests near 300 K, some in PBEsol, crystals that were too anharmonic for this method or had imaginary modes came out at 0.3 to 4 times the measured value."}, "notes": ["The forces are those of the ferromagnetic state that was calculated, at 0 K. Heat that the spins carry is left out, and so is their scattering of phonons. That scattering would lower the lattice's part, above all where the spins are disordered. In our test at 300 K, MnF₂, MnO and MnTe, and NiO and Fe₂O₃ with a U, came out at 0.7 to 1.4 times their measured conductivities, but Cr₂O₃ at 3.4 times.", "An element's sites are numbered in the order in which the structure lists them.", "Wavevectors q are in the reciprocal axes of the conventional cell.", "The remaining notes are on the crystal's structure and ground state.", "r²SCAN can choose the wrong magnetic order, or give one to a crystal that really has none."], "caution": "Some of these results are doubtful; see the notes after them.", "structure": {"cell": {"a": 5.563, "b": 5.894, "c": 7.83, "alpha": 111.41, "beta": 95.78, "gamma": 105.88}, "sites": [["Na", "1a", 0, 0, 0], ["Ag", "1g", 0, 0.5, 0.5], ["Zr", "2i", 0.4906, 0.2631, 0.7695], ["F", "1f", 0.5, 0, 0.5], ["F", "2i", 0.2236, 0.9351, 0.7385], ["F", "2i", 0.2744, 0.5089, 0.3413], ["F", "2i", 0.2248, 0.8069, 0.1163], ["F", "2i", 0.2029, 0.3566, 0.6615], ["F", "2i", 0.3568, 0.3395, 0.0265]], "relaxed_in": "r²SCAN", "starting_structure": "a measured one from the Crystallography Open Database"}, "values": {"conductivity_W_per_m_K": null}, "ground_state": {"method": "r²SCAN", "program": "dft", "energy_above_hull_meV_per_atom": 26, "magnetic_order": "ferromagnetic", "kind_of_order_is_decided_in_this_method": false}, "notes_on_the_results": {"notes": ["The conductivity isn't settled, since at 300 K the calculated widths of its phonons are on average 12.3% of their frequencies, and we trust this perturbation theory only up to 8%. Without four-phonon scattering, whose calculated rates are unsure once they are so high, the mean width would be 7.6%. The fitted force constants give no imaginary phonon.", "The solution itself came to 1.11 W/(m K), as a mean over directions. That and the figures below may be far off, and count as no values. In our tests, crystals that were too anharmonic mostly came out at 0.4 to 0.9 times their measured conductivities, but CuI at 4 times. The force constants were fitted to the forces in 142 randomly displaced supercells, with Born charges found by perturbation theory with PBEsol+U, on the crystal as relaxed in that, with a U of 5 eV on Ag.", "By direction, the solution came to 1.05 W/(m K) along a, 1.02 along b and 1.27 along c, and its principal values are 0.82, 1.12 and 1.38. The lowest lies 37° from the normal to b and c.", "The heat capacity is 2.37 MJ/(m³ K). In displacements as large as classical thermal motion's, the cubic forces are 20% of the harmonic ones. The strongest bonds set that figure, which says little of a loosely held atom. Over all the modes, most of which carry little heat, the phonons' widths are on average 12.3% of their frequencies, and would be 7.6% without four-phonon scattering. Four-phonon collisions make 30% of the scattering of those that carry the heat.", "Half of the heat is carried by phonons below 41 cm⁻¹, and nine tenths below 401, in a spectrum that reaches 649 and whose widest gap runs from 324 to 362. Half is carried by free paths of over 2.4 nm, in modes that hold 1.3% of the heat capacity. Half is carried by phonons that are faster than 2.4 km/s, and half by those that live longer than 0.99 ps. These medians follow whichever modes still carry the heat, so more scattering can raise them.", "By frequency, in steps of 100 cm⁻¹ from zero, the shares of the heat are 67, 10, 10, 3, 5 and 5%, with 1% above 600. By branch, counted from the lowest at each wavevector, the first 6 carry 32, 15, 13, 2, 2 and 1%, and the other 39 together 36%.", "These are the 8 modes with the largest shares of the heat on this mesh of 567 wavevectors, each with its number of equivalent wavevectors, its frequency, speed and lifetime, and their joint share: branch 1 at q = (1/9, −1/9, 1/7), ×2, 12 cm⁻¹, 5.1 km/s, 9.3 ps, 4.7%; branch 1 at q = (0, 1/9, 0), ×2, 11 cm⁻¹, 3.6 km/s, 11 ps, 2.9%; branch 3 at q = (1/9, −1/9, 0), ×2, 30 cm⁻¹, 5.7 km/s, 3.1 ps, 2.2%; branch 3 at q = (0, 0, 1/7), ×2, 38 cm⁻¹, 5.7 km/s, 2.6 ps, 1.7%; branch 2 at q = (0, 1/9, 0), ×2, 19 cm⁻¹, 2.9 km/s, 8.7 ps, 1.5%; branch 1 at q = (1/9, 0, −1/7), ×2, 12 cm⁻¹, 2.3 km/s, 11 ps, 1.2%; branch 3 at q = (1/9, 0, 0), ×2, 24 cm⁻¹, 3.4 km/s, 4.5 ps, 1.2%; branch 1 at q = (0, 1/9, −1/7), ×2, 14 cm⁻¹, 3.2 km/s, 4.5 ps, 1.0%. The modes nearest Γ also stand for the longer waves that the mesh misses, so their shares, and those of the lowest frequencies, depend on the mesh. The four-phonon rates are sampled at random, so the lifetime and share of a mode that is scattered mostly that way can be far off.", "It would be 26% higher without four-phonon scattering, the same with one isotope of each element, and the same by relaxation times, which treat every collision as resisting the flow. Tunnelling between modes gives 51% of it, or 0.56 W/(m K), which is left out of the shares of the heat above. Our own correction for the longest sound waves, which phono3py's mesh samples poorly, gives 6% of the conductivity. In grains of 100 nm, whose walls scatter every phonon, it is 1.06 W/(m K), or 95% as much. That includes 0.56 W/(m K) of tunnelling, which was calculated again with the walls' scattering added to the modes' widths. Of the heat in those grains, tunnelling aside, half is carried below 47 cm⁻¹ and nine tenths below 415, and the lowest three branches carry 57%. With tunnelling, the conductivity within such a grain is 1.02 W/(m K) along a, 0.98 along b and 1.22 along c. Tunnelling isn't calculated again for the mean values without four-phonon scattering and with one isotope of each element, but is held at 0.56 W/(m K).", "By the fitted force constants, the lowest optical mode at Γ is 56 cm⁻¹, with 90% of its kinetic energy on F (30% on F2 and 25% on F5); and the lowest mode of the waves that double the cell, at q = (1/2, 1/2, 1/2), is 25 cm⁻¹, with 42% of its kinetic energy on F (11% on F3 and 10% on F4), 37% on Zr and 21% on Ag. Under 40 cm⁻¹ the fit can be off by tens of cm⁻¹, and can hide a weak instability. A mode can be low because its atoms are heavy, so these shares needn't show which atom is held most loosely.", "At 300 K its phonons are strongly damped. Heat then also shifts their frequencies, which is left out, and can change the value by a third or more.", "A separate calculation of its harmonic spectrum, by frozen waves, found no imaginary mode at its own wavevectors.", "The remaining notes are on the crystal's structure and ground state.", "The crystal's relaxation moved far from the starting structure.", "The magnetic order is undecided, since the lowest states are too close to rank with confidence.", "Without a U, the gap in r²SCAN of a compound with moments on an open d shell can be several times too narrow."]}, "run_times": {"this_property": ["Drawing of randomly displaced supercells: 3 s on 4 vCPUs (AMD EPYC).", "r²SCAN single point, 146 runs (spin-polarised): from 12 s (45 atoms, 6 k-points) to 54 s (75 atoms, 12 k-points) on 16 vCPUs (AMD EPYC), summing to 55 min.", "PBEsol+U single point, 4 runs (15 atoms, spin-polarised): from 11 s (24 k-points, light settings) to 20 s (48 k-points) on 4 vCPUs (AMD EPYC), summing to 60 s.", "PBEsol+U single point (15 atoms, 196 k-points, spin-polarised): 18 s on 16 vCPUs (AMD EPYC).", "PBEsol+U search for the lowest filling of the orbitals, 2 runs (15 atoms, spin-polarised, light settings): 9 s (12 k-points) and 20 s (18 k-points) on 4 vCPUs (AMD EPYC).", "PBEsol+U relaxation (15 atoms, 48 k-points, spin-polarised, 11 steps): 23 s on 16 vCPUs (AMD EPYC).", "PBEsol+U single point with band energies, 3 runs (15 atoms, 196 k-points, spin-polarised): from 18 s (bands at 44 k-points) to 24 s (bands at 157 k-points) on 16 vCPUs (AMD EPYC), summing to 62 s.", "PBEsol+U DFPT permittivity and Born charges with their ground state (15 atoms, 75 k-points, further k-points of its own for the field's response, spin-polarised): 56 s on 16 vCPUs (AMD EPYC).", "phono3py and FourPhonon, phonon Boltzmann transport with three-phonon scattering and randomly sampled four-phonon processes, after a fit of force constants to given forces (15 atoms, 567 three-phonon q-points): 11 min on 16 vCPUs (AMD EPYC).", "Together these used 18 vCPU-hours."]}}